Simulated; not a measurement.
{"formula": "RbF·2H2O", "space_group": "Pmc2_1", "property": "one free layer's structure and bands, and the energy to peel it off the crystal", "method": {"name": "r²SCAN+rVV10, with HSE06 for the gap that is marked so", "program": "dft", "known_error": "In our tests its exfoliation energies lay within the wide scatter of measurements for three crystals and 35% under the one measurement for a fourth, the gaps of 11 monolayers were on average a fifth narrower than tunnelling spectra give on a substrate (which itself narrows them), and the ionisation energies of three dichalcogenides were within 0.15 eV of the usual values on a substrate, so that with the narrow gaps their affinities came out 0.4 to 0.6 eV too large, while wide-gap BN's ionisation energy was 1.5 eV too small. Those tests were all without HSE06."}, "notes": ["Energies are for each Å² that the layer has in the crystal.", "The layers touch through hydrogen atoms and may be held by hydrogen bonds, which hold none of the crystals in our tests.", "The layer's values leave out spin–orbit coupling.", "The shortest contact between the crystal's layers is H–F.", "The layer was relaxed with about 14 Å of vacuum between its images, keeping its symmetry, and wasn't tested for distortions or unstable vibrations. Its cell is converged to about 0.3% by its stress, with any steps made between relaxations in fixed cells.", "The space group and the ground state are the bulk crystal's, as are the sizes of the errors in the later notes, though their warnings about the method hold for the layer too.", "The remaining notes are on the crystal's structure and ground state.", "The gap in r²SCAN+rVV10 is typically 20 to 30% too narrow, by our tests."], "caution": "Some of these results are doubtful; see the notes after them.", "structure": {"free_layer": {"layer_group_in_its_standard_setting": "pm2_1b", "cell": {"a": 4.07, "b": 7.662, "gamma": 90.0}, "columns": ["element", "x", "y", "height_Å"], "atoms": [["Rb", 0.0, 0.5758, -1.173], ["Rb", 0.0, 0.0758, 1.173], ["O", 0.5, 0.7883, -2.42], ["O", 0.0, 0.2191, -1.761], ["O", 0.0, 0.7191, 1.761], ["O", 0.5, 0.2883, 2.42], ["H", 0.5, 0.8428, -3.283], ["H", 0.5, 0.8879, -1.769], ["H", 0.1912, 0.149, -1.506], ["H", 0.8088, 0.149, -1.506], ["H", 0.1912, 0.649, 1.506], ["H", 0.8088, 0.649, 1.506], ["H", 0.5, 0.3879, 1.769], ["H", 0.5, 0.3428, 3.283], ["F", 0.5, 0.0349, -0.735], ["F", 0.5, 0.5349, 0.735]], "relaxed_in": "r²SCAN+rVV10"}, "bulk_crystal": {"cell": {"a": 4.205, "b": 5.366, "c": 8.746}, "sites": [["Rb", "2a", 0, 0.111, 0], ["O", "2a", 0, 0.3164, 0.2979], ["O", "2b", 0.5, 0.2186, 0.6143], ["H", "2b", 0.5, 0.2934, 0.7163], ["H", "2b", 0.5, 0.3595, 0.5434], ["H", "4c", 0.1856, 0.4127, 0.3312], ["F", "2b", 0.5, 0.421, 0.8959]], "relaxed_in": "r²SCAN+rVV10", "starting_structure": "a guess, made by putting other elements into another crystal's structure, and relaxing or resizing it with learned potentials"}}, "values": {"exfoliation_energy_meV_per_Å2": null, "exfoliation_energy_without_relaxing_the_layer_meV_per_Å2": 102.8, "layer_band_gap_eV": null, "layer_spacing_in_the_crystal_Å": 5.37, "shortest_contact_between_layers_Å": 1.69}, "ground_state": {"method": "r²SCAN+rVV10", "program": "dft", "energy_above_hull_meV_per_atom": 3, "magnetic_order": "none"}, "notes_on_the_results": {"notes": ["As the free layer relaxes it breaks or forms bonds (H–Rb goes from 3.41 to 2.85 Å), so it's no longer the crystal's layer. So the relaxed layer's figures are unreliable, and none is given as a value. Its structure is given as its runs left it.", "The layer changes its shape when it's freed, with atoms moving by up to 2.3 Å.", "In the search for a better stacking of the layers, at least one stacking formed or broke a bond as its atoms relaxed, and is counted as it was before that.", "The layer's gap comes out indirect, with its valence top at S and its conduction bottom at Γ, but by under 0.1 eV, too little for the method to settle.", "In HSE06, by the DFT code, at the same positions and without spin–orbit coupling, the layer's gap is 6.76 eV, direct or nearly so. The crystal's gap in HSE06 is 7.09 eV.", "The lowest empty level lies so near the vacuum's that it may be a diffuse state, which spreads out from the layer's faces. Its depth, and so the gap and the affinity, can depend much on the functional."]}, "run_times": {"this_property": ["r²SCAN+rVV10 single point, 9 runs (16 atoms): from 9 s (90 k-points) to 23 s (18 k-points, cell with vacuum) on 4 vCPUs, summing to 2.3 min.", "r²SCAN+rVV10 single point, 6 runs (16 atoms, 90 k-points): 6 to 13 s each on 16 vCPUs, summing to 47 s.", "r²SCAN+rVV10 relaxation in a fixed cell, 13 runs (16 atoms): from 7 s (18 k-points, cell with vacuum, 4 steps) to 29 s (90 k-points, 14 steps) on 16 vCPUs, summing to 3.5 min.", "r²SCAN+rVV10 single point with band energies, 2 runs (16 atoms, 18 k-points, cell with vacuum): 10 s (bands at 19 k-points) and 11 s (bands at 42 k-points) on 16 vCPUs.", "HSE06 single point with band energies (16 atoms, 15 k-points, bands at 2 k-points, cell with vacuum): 13 s on 16 vCPUs (AMD EPYC).", "HSE06 single point (16 atoms, 32 k-points): 9 s on 16 vCPUs (AMD EPYC).", "Together these used 89 vCPU-minutes."]}}